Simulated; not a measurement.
{"formula": "Al2SbAs", "space_group": "P-4m2", "property": "a dopant's or impurity's charge states, levels and formation energy", "of": {"defect": "F on As's site"}, "series": ["Guests on As's site in Al2SbAs (P-4m2)", "F on As's site in different crystals"], "results": {"r²SCAN+rVV10": {"method": {"name": "r²SCAN+rVV10 supercell at one k-point, searched from several starting structures in PBEsol, corrected for its size, and set against HSE06's band edges, with the energies of the states that are stable or nearly so from a larger supercell of 96 atoms at four k-points", "program": "VASP 6.6.1 for the supercells and the alignment of the band edges, and our DFT code for the host's permittivities, gap in HSE06 and competing phases, with our own scripts for the search, the relaxations and the size correction", "known_error": "As it's run here, against 16 measured levels of s and p elements on a site (12 in Si or Ge), this method was 0.09 eV off on average, or 7% of the gap (34% at worst), where guessing mid-gap is 31% off. That passed our mark. It gave no value for 2 more. The tests of the method as it's run here weren't blind: the calculation, and our rules for which values count, were refined after results on those cases had been seen, though nothing was fitted to them. Formation energies were checked only for 8 interstitial 3d metals in Si, and were 0.43 eV (16%) from measured ones on average, and mostly too low.", "formation_energies": "They are VASP's, all raised by 0.05 eV, which is our DFT code's difference from it on single points at a charge of 0, each with its own elements. That is because VASP's PAW files here are lighter."}, "values": {"host_band_gap_in_HSE06_eV": 1.33, "stable_charges": [2, 0], "further_charges_may_be_stable": true, "transition_levels": [{"charges": "+2/0", "above_valence_band_eV": 0.36, "below_conduction_band_eV": 0.98}], "formation_energy_with_fermi_level_at_valence_band_top_eV": {"+2": 1.79, "+1": 2.32, "0": 2.5}, "formation_energy_with_fermi_level_in_mid_gap_eV": 2.5, "growth_for_these_energies": {"favours_the_defect": "most", "chemical_potentials_from_elements_at_0_K_eV": {"F": -5.22, "As": -1.22}, "in_equilibrium_with": ["the phases into which the crystal would decompose, in its place", "elemental Al", "solid AlAs from the Materials Project", "solid AlF₃ from the Materials Project"]}, "capture_of_a_carrier": {"check_of_the_relaxation_energy": {"method": "r²SCAN+rVV10 in VASP, on its own structures, corrected for each cell's size", "in_the_first_supercell_at_one_k_point_eV": 0.36, "in_96_atoms_with_four_k_points_eV": 0.37}, "charge_before": 2, "captures": "electron", "zero_phonon_line_eV": 0.8, "relaxation_energy_eV": 0.36, "mean_phonon_energy_meV": null, "huang_rhys_factor": null, "classical_barrier_to_nonradiative_capture_eV": 0.13, "emission_peak_if_radiative_eV": 0.44, "emission_width_at_300_K_eV": null}}, "bader_charges": {"method": "Bader's partition of r²SCAN+rVV10's density in our DFT code, on VASP's structures and spins, in units of e. They are usually much smaller than formal charges.", "by_the_cell's_charge": {"+2": {"guest": -0.97, "atom_that_it_replaces": -2.06, "nearest_neighbours": [{"element": "Al", "count": 2, "mean_charge": 2.1, "in_the_perfect_crystal": 1.98}]}, "0": {"guest": -1.01, "atom_that_it_replaces": -2.06, "nearest_neighbours": [{"element": "Al", "count": 2, "mean_charge": 2.07, "in_the_perfect_crystal": 1.98}]}}}, "second_code": {"method": "Our DFT code repeated the stable states in r²SCAN+rVV10 as single points on VASP's structures and spins, with its own PAW files and its own energies of the elements. It then searched each for a lower electronic state, with the spin free and the atoms held. The structures, the band edges, any change in a larger supercell and any hydrogen-like estimate are taken from the first calculation, so those aren't checked.", "levels_above_valence_band": {"(+2/0)": {"VASP_eV": 0.36, "dft_eV": 0.39, "difference_as_percent_of_the_gap": 2.4}}, "formation_energy_from_the_elements_in_mid_gap": {"VASP_eV": -1.55, "dft_eV": -1.5, "difference_as_percent": 3.3}, "search_by_charge": {"+2": "It found no state more than 0.05 eV lower.", "0": "It found no state more than 0.05 eV lower."}}, "g0w0": {"method": "Our DFT code ran G₀W₀ from r²SCAN, without spin–orbit coupling, on the host's own cell, with a k-mesh of 4×4×3, and on the defect's closed shells, with the supercell's 48 sites and one k-point. A closed shell's quasiparticle gives the level with the atoms held, and our own code corrects that for the cell's size, taking its charge as a point. VASP's energy of the relaxation that follows is added where an electron leaves, and subtracted where one arrives. A level that takes several electrons at once is the mean of its steps. These levels weren't converged in the cell's size or checked against measurements, and a d or f level can depend strongly on the functional from which G₀W₀ starts.", "host's_gap_eV": 1.6, "levels": {"(+2/0)": {"r²SCAN+rVV10's_level_as_percent_of_HSE06's_gap": 27, "G₀W₀'s_level_above_its_valence_band_eV": 0.42, "as_percent_of_its_gap": 26, "steps": [{"from_charge": 2, "to_charge": 1, "G₀W₀'s_level_with_the_atoms_held_eV": 1.12, "r²SCAN+rVV10's_relaxation_energy_eV": 0.36, "change_in_a_larger_supercell_eV": -0.04}, {"from_charge": 0, "to_charge": 1, "G₀W₀'s_level_with_the_atoms_held_eV": -0.17, "r²SCAN+rVV10's_relaxation_energy_eV": 0.39, "change_in_a_larger_supercell_eV": -0.11}]}}}}, "HSE06": {"method": {"name": "HSE06 supercell at one k-point, with the atoms relaxed from where r²SCAN+rVV10 left them after a search in PBEsol, and corrected for its size, with r²SCAN+rVV10's changes of energy in a larger supercell of 96 atoms at four k-points", "program": "Our DFT code, after the semilocal runs in VASP 6.6.1, with our own scripts for the search, the relaxations and the size correction", "known_error": "As it's run here, against 18 measured levels of s and p elements on a site (13 in Si or Ge), this method was 0.08 eV off on average, or 9% of the gap (36% at worst), and mostly too high, where guessing mid-gap is 32% off. That passed our mark. The tests of the method as it's run here weren't blind: the calculation, and our rules for which values count, were refined after results on those cases had been seen, though nothing was fitted to them."}, "values": {"host_band_gap_eV": 1.34, "stable_charges": [2, 0], "further_charges_may_be_stable": true, "transition_levels": [{"charges": "+2/0", "above_valence_band_eV": 0.41, "below_conduction_band_eV": 0.93}]}}, "DD-RSH-CAM": {"method": {"name": "DD-RSH-CAM supercell at one k-point, with the atoms relaxed from where r²SCAN+rVV10 left them after a search in PBEsol, and corrected for its size, with r²SCAN+rVV10's changes of energy in a larger supercell of 96 atoms at four k-points", "program": "Our DFT code, after the semilocal runs in VASP 6.6.1, with our own scripts for the search, the relaxations and the size correction", "known_error": "As it's run here, against 16 measured levels of s and p elements on a site (13 in Si or Ge), this method was 0.10 eV off on average, or 10% of the gap (42% at worst), and mostly too high, where guessing mid-gap is 31% off. That passed our mark. It gave no value for 2 more. The tests of the method as it's run here weren't blind: the calculation, and our rules for which values count, were refined after results on those cases had been seen, though nothing was fitted to them."}, "values": {"host_band_gap_eV": 1.42, "stable_charges": [2, 0], "further_charges_may_be_stable": true, "transition_levels": [{"charges": "+2/0", "above_valence_band_eV": 0.41, "below_conduction_band_eV": 1.01}]}}}, "agreement": "The functionals r²SCAN+rVV10, HSE06 and DD-RSH-CAM agree that this defect can turn positive (a donor level), and that it is stable at a charge of +2 and 0. A level counts here however deep it is, and needn't dope the crystal. Further charges may be stable in each. The one level that can be compared is (+2/0): r²SCAN+rVV10, HSE06 and DD-RSH-CAM put it 27%, 31% and 29% of the way up their gaps, and differ by 4% of the gap. These results aren't independent: the hybrids start from r²SCAN+rVV10's structures and spins, or from each other's, and try no other charge, and r²SCAN+rVV10 takes HSE06's band edges.", "formation_energy_from_the_elements_in_mid_gap": {"about": "The guest comes from its element at 0 K, and any atom that it replaces returns to its own, so no compound limits their chemical potentials. The Fermi level is in the middle of HSE06's gap, and each method has its own lowest charge there. The elements have r²SCAN's structures and magnetic orders in each method, but for weak moments and moves worth under 0.05 eV, and any change that r²SCAN found in a larger supercell is added in each. Unless it's noted otherwise, the r²SCAN and rev-vdW-DF2 values are VASP's, shifted by our DFT code's difference from it on single points in r²SCAN. The HSE06 value comes from the same code and supercells as its levels, with no dispersion forces. The rev-vdW-DF2 value comes from single points in VASP on r²SCAN's structures and spins, at each charge within 0.5 eV of the lowest in r²SCAN. HSE06's and rev-vdW-DF2's formation energies haven't been checked against measurements.", "r²SCAN+rVV10": {"program": "VASP, shifted towards our DFT code", "charge": 0, "energy_eV": -1.5}, "HSE06": {"program": "our DFT code", "charge": 0, "energy_eV": -1.31, "by_charge_with_fermi_level_at_valence_band_top_eV": {"+2": -2.13, "0": -1.31}}, "rev-vdW-DF2": {"program": "VASP, shifted towards our DFT code", "charge": 0, "energy_eV": -1.81}, "agreement": {"on_the_sign": "they agree", "spread_eV": 0.5, "spread_as_percent_of_the_mean_size": 32}}, "explaining_quantities": {"about": "These are for the first supercell, and the charges that came out stable, except those whose energy is only an estimate. Each functional relaxes from the last one's structure, and stops once it's predicted to gain under 8 meV more (16 in r²SCAN, after its first step), so distances may be a few hundredths of an Å off its own minimum, or still the last one's. One k-point can split bonds that should be equal, by as much as 6% for a soft centre in a narrow gap, and so a splitting of that size doesn't show a real distortion. A guest's move off its site may be false too. Orbitals are Kohn–Sham ones at the supercell's one k-point, which misses the band edges, and count from that functional's own valence-band top with no correction for the cell's charge, so they aren't transition levels. The nearest atoms needn't all be bonded.", "host_band_edges_on_r²SCAN+rVV10's_structure_with_the_mean_potentials_aligned": {"r²SCAN+rVV10": {"valence_band_top_eV": 0.0, "conduction_band_bottom_eV": 1.02}, "HSE06": {"valence_band_top_eV": -0.25, "conduction_band_bottom_eV": 1.08}}, "host_static_permittivity_in_r²SCAN_principal_values": [11.1, 11.1, 11.2], "r²SCAN+rVV10": {"moments_and_shares": "within VASP's atomic spheres", "nearest_atoms_of_the_replaced_atom_Å": {"Al": [2.49, 2.49, 2.49, 2.5]}, "by_charge": {"+2": {"nearest_atoms_Å": {"Al": [1.88, 1.9], "As": [3.48, 3.5]}, "guest_off_its_site_Å": 1.1, "largest_move_of_a_host_atom_Å": 0.73, "the_cell's_moment_μB": 0, "highest_filled_orbital": {"eV": -0.35, "percent_on_the_guest": 0}, "lowest_empty_orbital": {"eV": 1.08, "percent_on_the_guest": 2}}, "0": {"nearest_atoms_Å": {"Al": [1.87, 1.9, 3.29, 3.36]}, "guest_off_its_site_Å": 1.36, "largest_move_of_a_host_atom_Å": 0.55, "the_cell's_moment_μB": 0, "highest_filled_orbital": {"eV": -0.21, "percent_on_the_guest": 1}, "lowest_empty_orbital": {"eV": 1.49, "percent_on_the_guest": 1}}}}, "HSE06": {"moments_and_shares": "Hirshfeld's and Voronoi's, in our DFT code", "nearest_atoms_of_the_replaced_atom_Å": {"Al": [2.5, 2.5, 2.5, 2.5]}, "by_charge": {"+2": {"nearest_atoms_Å": {"Al": [1.89, 1.9], "As": [3.48, 3.5]}, "guest_off_its_site_Å": 1.11, "largest_move_of_a_host_atom_Å": 0.79, "the_cell's_moment_μB": 0, "highest_filled_orbital": {"eV": -0.38, "percent_on_the_guest": 0}, "lowest_empty_orbital": {"eV": 1.54, "percent_on_the_guest": 6}}, "0": {"nearest_atoms_Å": {"Al": [1.88, 1.9, 3.3, 3.36]}, "guest_off_its_site_Å": 1.36, "largest_move_of_a_host_atom_Å": 0.56, "the_cell's_moment_μB": 0, "highest_filled_orbital": {"eV": -0.23, "percent_on_the_guest": 1}, "lowest_empty_orbital": {"eV": 1.82, "percent_on_the_guest": 2}}}}, "DD-RSH-CAM": {"moments_and_shares": "Hirshfeld's and Voronoi's, in our DFT code", "nearest_atoms_of_the_replaced_atom_Å": {"Al": [2.5, 2.5, 2.5, 2.5]}, "by_charge": {"+2": {"nearest_atoms_Å": {"Al": [1.88, 1.89], "As": [3.48, 3.5]}, "guest_off_its_site_Å": 1.11, "largest_move_of_a_host_atom_Å": 0.78, "the_cell's_moment_μB": 0, "highest_filled_orbital": {"eV": -0.38, "percent_on_the_guest": 0}, "lowest_empty_orbital": {"eV": 1.59, "percent_on_the_guest": 6}}, "0": {"nearest_atoms_Å": {"Al": [1.87, 1.89, 3.29, 3.35]}, "guest_off_its_site_Å": 1.36, "largest_move_of_a_host_atom_Å": 0.56, "the_cell's_moment_μB": 0, "highest_filled_orbital": {"eV": -0.24, "percent_on_the_guest": 1}, "lowest_empty_orbital": {"eV": 1.88, "percent_on_the_guest": 2}}}}}, "structure": {"host": {"relaxed_in": "r²SCAN+rVV10", "relaxed_by": "our DFT code", "cell": {"a": 4.179, "c": 5.918}, "sites": [["Al", "2g", 0, 0.5, 0.2691], ["Sb", "1a", 0, 0, 0], ["As", "1c", 0.5, 0.5, 0.5]], "starting_structure": "an ordered model of a disordered alloy, made by putting other elements into a structure from the Materials Project or the Crystallography Open Database and relaxing it with the learned potential PET-OMat"}, "defect_in_r²SCAN+rVV10": {"supercell_vectors_Å": [[-4.179, -8.358, -5.918], [4.179, -8.358, 5.918], [-8.358, 4.179, 5.918]], "the_16_nearest_atoms_from_the_guest_by_charge_Å": {"+2": [["Al", -0.54, -1.32, 1.23], ["Al", 1.35, 0.54, -1.22], ["As", -0.72, -3.4, -0.06], ["As", 3.42, 0.74, 0.08], ["Sb", 1.3, -1.39, -2.95], ["Sb", 1.38, -1.29, 2.97], ["Al", -3.5, 0.82, -1.71], ["Al", -0.81, 3.49, 1.74], ["Al", 3.48, -1.37, 1.4], ["Al", 1.38, -3.5, -1.39], ["Sb", 1.21, 2.72, -2.75], ["Sb", -2.74, -1.21, 2.76], ["Sb", -2.85, -1.32, -2.97], ["Sb", 1.34, 2.84, 2.99], ["Al", -2.86, -3.39, -1.34], ["Al", 3.43, 2.87, 1.38]], "0": [["Al", 1.26, -0.67, -1.21], ["Al", -0.78, 1.21, 1.23], ["Al", -2.9, -1.28, -0.87], ["Al", -1.34, -2.88, 1.09], ["Sb", 1.15, 1.1, 2.99], ["Sb", 1.18, 1.26, -2.94], ["As", -0.99, 3.3, -0.06], ["As", 3.34, -0.94, 0.07], ["Al", 3.27, 1.16, 1.44], ["Al", 1.16, 3.33, -1.32], ["Sb", 1.08, -2.88, -2.72], ["Sb", -2.98, 0.92, -2.69], ["Sb", 0.89, -3.02, 2.8], ["Sb", -2.94, 1.05, 2.87], ["As", 3.22, 3.27, 0.11], ["Al", 3.16, -3.03, 1.44]]}}}, "notes": {"on all the methods": ["Charges from +2 to 0 were calculated, in a supercell of 48 atoms whose images lie 11.1 Å apart. There, at one mean-value k-point, away from Γ, VASP relaxed 36 defect structures with PBEsol, and then, with r²SCAN+rVV10, the best at each charge that the defect held. A relaxation stops, often at its first step in the second functional, once it is predicted to gain under 4 meV more in the first or 8 meV in the second (16 after its first step), and that gain is counted. One that runs out of steps may have up to 50 meV left. The size correction (after Kumagai and Oba) uses a static permittivity of 11.1 to 11.2 by axis. Of the structures in PBEsol, 20 began from random distortions, at charges of +2, +1 and 0. Where PBEsol left other forms near the best there, the lowest few were relaxed in r²SCAN+rVV10 too. Last, four in PBEsol began from the best structure of a nearby charge. That stage found no clearly lower state that is counted.", "No run was made at a negative charge, since the search stops where PBEsol shows no level of the defect's own for more electrons, so such a state isn't ruled out.", "Only the nearest neighbours are listed, so longer bonds may be left out.", "Every value leaves out spin–orbit coupling, which in r²SCAN+rVV10 narrows the host's gap by 0.17 eV (17%).", "The host was relaxed with its symmetry kept. On a coarser k-mesh that both codes took, VASP's gap with the supercell's PAW files differs from our DFT code's in HSE06 by +0.025 eV (+1.9%), and in DD-RSH-CAM by +0.101 eV (+7.2%). The conduction-band bottom is set by our DFT code's gap, so depths below it from VASP's cells would change by as much against VASP's own.", "DD-RSH-CAM's share of exact exchange comes from the electronic permittivity in r²SCAN, and wasn't made self-consistent. Fitted to the screening in the random-phase approximation on r²SCAN's bands, its inverse range is 1.17 Å⁻¹.", "The search can still miss a lower structure. In 91 settled defects of a random sample, twelve further random starting structures at each charge that they held lowered the least energy at some Fermi level by over 0.1 eV in 11, in r²SCAN's first supercell. The median of those falls was 0.4 eV (17% of the gap), and the largest 1.9 eV. Counting unstable charges too, 27 of 424 states fell by over 0.1 eV. This record's values include no such further random structures.", "To scale any error here, 0.1 eV is 7.5% of this crystal's gap in HSE06. The tests and other runs of ours that the methods' notes cite mostly used earlier builds of the programs."], "on r²SCAN+rVV10": ["Aligned by the mean electrostatic potential, HSE06's valence-band top lies 0.25 eV below r²SCAN+rVV10's, and its conduction-band bottom 0.06 eV above r²SCAN+rVV10's, whose gap is 1.02 eV with the supercell's settings. Unless it is said below, a deep level stays put while those edges move, so its depth changes by that edge's shift.", "With r²SCAN+rVV10, VASP also relaxed the states that are stable or nearly so in a larger supercell, of 96 atoms whose images lie 14.5 Å apart, and corrected them likewise. That changed their energies by +0.03 eV at +2, −0.01 eV at +1 and −0.12 eV at 0. In that cell they and the perfect crystal were last relaxed with four k-points in place of one, which by itself changed their energies by up to 0.03 eV. The results include those changes, while the structures and the relaxation that follows a capture are the first cell's. Any other charge takes the change of the nearest one that was repeated. Counting from the valence-band top, the first cell alone gave (+2/0) at 0.43 eV. A still larger cell might move the formation energy by up to as much again, either way.", "The level (+2/0) takes more than one electron at once (negative U), and there the charge +1 lies 0.17 eV higher.", "At a charge of +2, it has 2 Al at 1.89 Å, where As had 4 Al at 2.50 Å (of which 2 Al are now 3.99 Å away), and lies 1.1 Å off the site, and 2 Al atoms have moved 0.7 Å away from the defect's site. At a charge of 0, it has 2 Al at 1.89 Å, where As had 4 Al at 2.50 Å (of which 2 Al are now 3.29 to 3.36 Å away), and lies 1.4 Å off the site.", "These energies put the crystal 37 meV per atom above its competing phases of other formulas, so it is taken as level with them, which narrows the chemical potentials' range or fixes them.", "At a charge of +2 the defect can capture an electron from the conduction-band bottom, which frees 0.80 eV. The atoms then move, by 4.2 amu^½ Å in mass-weighted distance, and give 0.36 eV to phonons, so the emission peaks at 0.44 eV. Of that relaxation, 0.02 eV is the correction for the cell's size, mostly for the ions' polarisation beyond it. The motion and its forces are only those within the cell. The two states' parabolas cross 0.13 eV up, which is the classical barrier to capture without light. Any error in HSE06's gap passes into these energies. This capture is at the level (+2/+1), 0.53 eV above the valence-band top and 0.80 eV below the conduction-band bottom. That isn't among the levels above, since the state at a charge of +1 misses being stable by 0.17 eV where it comes nearest. In that state, with one unpaired electron and 33% of the atoms' spin on one Al, it has 2 Al at 1.89 Å, where As had 4 Al at 2.50 Å (of which 2 Al are now 3.49 to 3.70 Å away), and lies 1.2 Å off the site. With the atoms held, the captured electron's level lies near its band as the supercell's own run has that, which needn't be at the edge from which these energies count. So it may be mixed with that band's states, which would weaken the forces, and the phonons' energy, the Huang–Rhys factor and any emission's width aren't settled. In our tests of an earlier version of this method in GaN, emission peaks were 0.15 to 0.9 eV too low, or 4 to 26% of its gap.", "F₂ is taken as no richer than at 1000 K and 1 bar, and all else is at 0 K.", "The chemical potentials rest on energies at 0 K in r²SCAN+rVV10, by our DFT code, of the elements, the host and any competing phases, each relaxed within its symmetry and searched for lower magnetic states in small cells. Those phases were picked from lists of known and predicted crystals by earlier calculations and learned potentials' estimates, so one may have been missed. Unmeasured cells that seem to be only the host with a little of the guest weren't counted."], "on HSE06": ["Our DFT code then relaxed the perfect cell and three of the defect's structures in HSE06, on the same lattice but without dispersion forces. The perfect cell's atoms moved by up to 0.01 Å, which gained 0.01 eV, and the defect's structures were given the same moves beforehand. The valence-band top and the gap of 1.34 eV are HSE06's by our DFT code for the crystal's own cell, whose atoms were relaxed likewise, but on a k-mesh and with its symmetry kept. That widened the gap by 0.01 eV.", "At each structure's end our DFT code searched for a lower electronic state, with the net spin free. The atoms were held in that search, so it can miss a state that is lower only once they have moved. For the states that count it found none more than 0.03 eV lower.", "With r²SCAN+rVV10, VASP also relaxed the states that are stable or nearly so in a larger supercell, of 96 atoms whose images lie 14.5 Å apart, and corrected them likewise. That changed their energies by +0.03 eV at +2, −0.01 eV at +1 and −0.12 eV at 0. In that cell they and the perfect crystal were last relaxed with four k-points in place of one, which by itself changed their energies by up to 0.03 eV. HSE06 wasn't run in that cell, and its energies at those charges are given the same changes. Any other charge takes the change of the nearest one that was repeated.", "As the Fermi level rises through the gap, the defect's charge goes from +2 to 0. (+2/0) lies 0.41 eV above the valence-band top and 0.93 eV below the conduction-band bottom. It takes more than one electron at once (negative U), and there the charge +1 lies 0.25 eV higher. No negative state was found to be stable in the gap.", "Counting from the valence-band top, the study from r²SCAN+rVV10's energies, in HSE06's gap of 1.33 eV on r²SCAN's structure, has (+2/0) at 0.36 eV.", "At a charge of +2, it has 2 Al at 1.89 Å, where As had 4 Al at 2.50 Å (of which 2 Al are now 4.04 Å away), and lies 1.1 Å off the site, and 2 Al atoms have moved 0.8 Å away from the defect's site. At a charge of 0, it has 2 Al at 1.89 Å, where As had 4 Al at 2.50 Å (of which 2 Al are now 3.30 to 3.36 Å away), and lies 1.4 Å off the site.", "The defect's own relaxation in HSE06 gained 0.01 eV at +2, 0.01 eV at +1 and 0.01 eV at 0.", "The following capture's numbers are only for information, and aren't settled, since one of its two states isn't counted as stable. At a charge of +2 the defect can capture an electron from the conduction-band bottom, which frees 0.68 eV. The atoms then move, by 4.5 amu^½ Å in mass-weighted distance, and give 0.33 eV to phonons, so the emission peaks at 0.34 eV. Of that relaxation, 0.02 eV is the correction for the cell's size, mostly for the ions' polarisation beyond it. The motion and its forces are only those within the cell. By the forces that set off that motion, the phonons' mean energy is 14 meV, and so the Huang–Rhys factor is 24. That makes the band 0.16 eV wide at half its height in the cold, and 0.31 eV at 300 K. The two states' parabolas cross 0.09 eV up, which is the classical barrier to capture without light. Any error in HSE06's gap passes into these energies. This capture is at the level (+2/+1), 0.66 eV above the valence-band top and 0.68 eV below the conduction-band bottom. That isn't among the levels above, since the state at a charge of +1 misses being stable by 0.25 eV where it comes nearest. In that state, with one unpaired electron and 36% of the atoms' spin on one Al, it has 2 Al at 1.89 Å, where As had 4 Al at 2.50 Å (of which 2 Al are now 3.51 to 3.75 Å away), and lies 1.2 Å off the site."], "on DD-RSH-CAM": ["Our DFT code then relaxed the perfect cell and three of the defect's structures in DD-RSH-CAM, on the same lattice but without dispersion forces. The perfect cell's atoms moved by up to 0.01 Å, which gained 0.01 eV, and the defect's structures were given the same moves beforehand. The valence-band top and the gap of 1.42 eV are DD-RSH-CAM's by our DFT code for the crystal's own cell, whose atoms were relaxed likewise, but on a k-mesh and with its symmetry kept. That widened the gap by 0.01 eV. DD-RSH-CAM's share of exact exchange falls from 100% at short range to 11% at long range, which is the inverse of the crystal's electronic permittivity, and is half way between at 0.4 Å.", "At each structure's end our DFT code searched for a lower electronic state, with the net spin free. The atoms were held in that search, so it can miss a state that is lower only once they have moved. For the states that count it found none more than 0.03 eV lower.", "With r²SCAN+rVV10, VASP also relaxed the states that are stable or nearly so in a larger supercell, of 96 atoms whose images lie 14.5 Å apart, and corrected them likewise. That changed their energies by +0.03 eV at +2, −0.01 eV at +1 and −0.12 eV at 0. In that cell they and the perfect crystal were last relaxed with four k-points in place of one, which by itself changed their energies by up to 0.03 eV. DD-RSH-CAM wasn't run in that cell, and its energies at those charges are given the same changes. Any other charge takes the change of the nearest one that was repeated.", "As the Fermi level rises through the gap, the defect's charge goes from +2 to 0. (+2/0) lies 0.41 eV above the valence-band top and 1.01 eV below the conduction-band bottom. It takes more than one electron at once (negative U), and there the charge +1 lies 0.23 eV higher. No negative state was found to be stable in the gap.", "Counting from the valence-band top, the study from r²SCAN+rVV10's energies, in HSE06's gap of 1.3 eV, has (+2/0) at 0.36 eV. That puts (+2/0) 0.98 eV below HSE06's conduction-band bottom.", "At a charge of +2, it has 2 Al at 1.88 Å, where As had 4 Al at 2.50 Å (of which 2 Al are now 4.03 Å away), and lies 1.1 Å off the site, and 2 Al atoms have moved 0.8 Å away from the defect's site. At a charge of 0, it has 2 Al at 1.88 Å, where As had 4 Al at 2.50 Å (of which 2 Al are now 3.29 to 3.35 Å away), and lies 1.4 Å off the site.", "The defect's own relaxation in DD-RSH-CAM gained 0.02 eV at +2, 0.03 eV at +1 and 0.02 eV at 0.", "The following capture's numbers are only for information, and aren't settled, since one of its two states isn't counted as stable. At a charge of +2 the defect can capture an electron from the conduction-band bottom, which frees 0.78 eV. The atoms then move, by 4.4 amu^½ Å in mass-weighted distance, and give 0.34 eV to phonons, so the emission peaks at 0.44 eV. Of that relaxation, 0.02 eV is the correction for the cell's size, mostly for the ions' polarisation beyond it. The motion and its forces are only those within the cell. By the forces that set off that motion, the phonons' mean energy is 18 meV, and so the Huang–Rhys factor is 19. That makes the band 0.18 eV wide at half its height in the cold, and 0.32 eV at 300 K. The two states' parabolas cross 0.14 eV up, which is the classical barrier to capture without light. Any error in DD-RSH-CAM's gap passes into these energies. This capture is at the level (+2/+1), 0.65 eV above the valence-band top and 0.78 eV below the conduction-band bottom. That isn't among the levels above, since the state at a charge of +1 misses being stable by 0.23 eV where it comes nearest. In that state, with one unpaired electron and 36% of the atoms' spin on one Al, it has 2 Al at 1.86 Å, where As had 4 Al at 2.50 Å (of which 2 Al are now 3.53 to 3.78 Å away), and lies 1.2 Å off the site."]}, "run_times": ["HSE06 single point, with a search for lower states, in our DFT code, 2 runs (48 atoms): 314 to 753 s each on 8 vCPUs (Intel Xeon).", "HSE06 relaxation, with a search for lower states, in our DFT code, 4 runs (48 atoms): 230 to 490 s each on 8 vCPUs (AMD EPYC, Intel Xeon).", "HSE06 band edges of the host in our DFT code, 2 runs (4 atoms): 7 to 11 s each on 16 vCPUs (AMD EPYC).", "HSE06 relaxation of the host's own cell in our DFT code (4 atoms): 9 s on 8 vCPUs (AMD EPYC).", "DD-RSH-CAM single point, with a search for lower states, in our DFT code, 2 runs (48 atoms): 508 to 673 s each on 8 vCPUs (Intel Xeon).", "DD-RSH-CAM relaxation, with a search for lower states, in our DFT code, 4 runs (48 atoms): 232 to 1,572 s each on 8 vCPUs (AMD EPYC, Intel Xeon).", "DD-RSH-CAM band edges of the host in our DFT code, 2 runs (4 atoms): 8 to 12 s each on 16 vCPUs (AMD EPYC).", "DD-RSH-CAM relaxation of the host's own cell in our DFT code (4 atoms): 16 s on 8 vCPUs (Intel Xeon).", "HSE06 single point of a reference in our DFT code, 2 runs (2 atoms): 5 to 57 s each on 8 vCPUs (AMD EPYC).", "r²SCAN+rVV10 single point, with a search for lower states, in our DFT code, 3 runs (48 atoms): 62 to 158 s each on 8 vCPUs (AMD EPYC, Intel Xeon).", "r²SCAN+rVV10 single point of a reference in our DFT code, 2 runs (2 atoms): 4 to 6 s each on 8 vCPUs (AMD EPYC).", "G₀W₀ of the host in our DFT code (4 atoms): 20 s on 16 vCPUs (Intel Xeon).", "G₀W₀ of a doped supercell in our DFT code, 2 runs (48 atoms): 58 to 155 s each on 16 vCPUs (Intel Xeon)."]}